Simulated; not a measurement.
{"formula": "InSn2Se3", "space_group": "Immm", "property": "optical response and colour of a metal", "method": {"name": "r²SCAN+rVV10", "program": "dft", "known_error": "In our tests on 21 metals, its reflectance near 633 nm missed the measured one by 4 percentage points in the median, but by 19 to 28 in copper, TiN and AuAl₂, and in an earlier test by 38 in VN."}, "notes": ["The spectrum is that of independent particles, without local fields or spin–orbit coupling. The free electrons' damping isn't calculated, but taken as 0.1 eV. The transitions between bands are smeared by 0.1 eV, and their lifetimes, which would smooth peaks and dips, are left out.", "A reflectance is a flat surface's at normal incidence, and the colour is that of its mirror reflection in daylight. They and ε are means over polarisations. The film is free-standing and has that mean ε, and the sunlight is AM1.5G. The sphere is far smaller than the wavelength, and a value for a range is a mean over photon energy.", "The lowest plasmon is taken as the first energy at which ε₁ rises through zero with an ε₂ under 2, or under 5 if that zero is sharp. The strongest peak of energy loss can lie far higher. Over 8 eV ε₁ often grazes zero, so the plasmon can be many eV wide, and another zero could have counted. Its energy hasn't been tested against measurement."], "structure": {"cell": {"a": 4.202, "b": 5.906, "c": 12.655}, "sites": [["In", "2a", 0, 0, 0], ["Sn", "4i", 0, 0, 0.3319], ["Se", "2d", 0.5, 0, 0.5], ["Se", "4j", 0.5, 0, 0.1651]], "relaxed_in": "r²SCAN+rVV10", "starting_structure": "a calculated one from the Alexandria database"}, "values": {"unscreened_plasma_energy_of_free_electrons_eV": 3.37, "least_unscreened_plasma_energy_over_polarisations_eV": 3.08, "polarisation_of_plasmon_and_onset": "along b", "lowest_plasmon_eV": 15.14, "interband_onset_eV": 0.44, "reflectance_percent": {"450 nm": 58, "550 nm": 58, "633 nm": 54, "650 nm": 53}, "permittivity_at_633_nm": {"ε1": 15, "ε2": 27}, "interband_ε2": {"0.5 eV": 3.7, "0.75 eV": 39, "1 eV": 26, "1.25 eV": 12, "1.5 eV": 16, "2 eV": 28, "3 eV": 19, "5 eV": 5.0}, "colour_CIELAB": {"L*": 80, "a*": 0, "b*": -2, "C*": 2}, "sunlight_absorbed_by_an_opaque_piece_percent": 47, "daylight_through_a_10_nm_film_percent": 15, "width_of_hyperbolic_range_eV": 0.0, "absorption_of_a_small_sphere_in_water_um2_per_um3": {"400 to 700 nm": 9.7, "700 to 1350 nm": 4.6}, "mean_interband_ε2_from_800_to_2500_nm": 21}, "ground_state": {"method": "r²SCAN+rVV10", "program": "dft", "energy_above_hull_meV_per_atom": 76, "magnetic_order": "none"}, "notes_on_the_results": {"notes": ["The free electrons' plasma energy is 3.37 eV (3.1 along a, 3.7 along b and 3.3 along c). The plasmon is given for light polarised along b, where the crystal conducts best. That polarisation's ε₁ first rises through zero at 0.53 eV, but with an ε₂ of 11 that is too damped to count as a plasmon. The lowest zero that is sharp, or has little loss, is the plasmon at 15.14 eV. By axis, the lowest plasmons are: 7.22 eV (a zero at 0.46 eV is too damped) along a, none under 8 eV (a zero at 0.53 eV is too damped) along b and none under 8 eV (a zero at 0.52 eV is too damped) along c.", "Up to 8 eV, the mean ε₂ of the transitions between bands has local peaks of 46 at 0.8 eV, 31 at 2.1 eV and 5.0 at 7.5 eV. For light polarised along b, the ε₂ of the transitions between bands first reaches 1 at 0.44 eV. A clear window, in which it stays under 1 just above the plasmon, is looked for only where the plasmon lies under 5 eV.", "At 633 nm, depending on the polarisation, it reflects 54% along a, 52% along b and 55% along c, a contrast of 3 points.", "Between 0.5 and 5 eV, a small sphere of it in water absorbs with its most prominent peak at 1.14 eV, where its cross-section for each volume is 7.2 μm² per μm³ and ε is 0.55 + 14i for the polarisation that absorbs most. By 5 eV that cross-section has risen further, to 105. The sphere's plasmon needs ε₁ near −3.5 and a small ε₂.", "From 2.29 eV to 2.80 eV, ε₁ is negative for one polarisation and positive for another, and that is the widest of several such stretches. But to count as hyperbolic it has to be larger in size than ε₂ in both, and no such range is 0.05 eV wide. Within that stretch it comes nearest at 2.74 eV, where ε is 0.03 + 28i along a, −2.3 + 24i along b and 2.4 + 25i along c."]}, "run_times": {"this_property": ["r²SCAN+rVV10 single point with independent-particle optics (6 atoms, 432 k-points, 89 bands, k·p interpolation between the k-points): 69 s on 4 vCPUs (AMD EPYC)."]}}